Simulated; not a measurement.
{"material": "rock-salt CaO with 1 Ba for Ca in 16 formula units, stress-free", "wanted": "its energy against competing phases", "series": ["rock-salt MO with 1 Ba for M in 16 formula units, stress-free: M changes", "rock-salt CaO with 1 M for Ca in 16 formula units, stress-free: M changes", "rock-salt CaO with n times 1 Ba for Ca, with its cations in a quasi-random order, stress-free: the share changes"], "method": "Plane-wave PAW DFT in VASP 6.6.1 (a patched build, r10), at 0 K and without spin, in a neutral periodic cell, Ca₁₅BaO₁₆. It has a cutoff of 600 eV, mostly the GW potentials, a correction for Pulay stress, and 16 k-points, moved a quarter of a step off Γ. The learned potential PET-MAD searched for distortions from 34 shaken starts, and PBEsol relaxed its lowest minimum. Each functional relaxed the atoms and the lattice itself, and went on downhill wherever a vibration at Γ was unstable, alone or with a strain, whose stiffness was taken from the learned potential. So only distortions with this cell's period were tried. Each other phase has its own search and relaxations, in a cell and on a k-mesh of its own. HSE06's energies are for the r²SCAN+rVV10 structures, as PBEsol's on a fine k-mesh plus the hybrid's change from it on a coarse one.", "definitions": "A formula unit is that of the undoped host, CaO, with its share of any added or missing atoms. Energies have no zero-point or thermal part, and no surfaces. A cell's framework is the bonds of the cations on Ca's sites, up to 1.3 times each one's mean length. The cell counts as its phase while it keeps most of the ideal framework's bonds, gains few others, and keeps roughly its shape, so it may be tilted, distorted, or rebuilt around a dopant. Coordinations are Hoppe's effective ones. Other compounds of these elements, which weren't tried, may lie lower.", "known_errors": ["Against measurements, where the first method is judged by marks that were set beforehand.", "Whether (Be,Mg)O films grow as rock salt or as wurtzite, in r²SCAN+rVV10, PBEsol, the LDA and HSE06: it's right in 2, 2, 2 and 2 of 2 (mark 100%). That passes.", "No energy of splitting has a check against measurements.", "In four cases, finer k-meshes moved these energies by up to 1.5 meV per formula unit (6% of that difference), and HSE06's by up to 4 meV (1% of that one).", "A doped cell is one arrangement, and not an average over them. So the arrangement, and the cell's shape, can decide the sign of a change, and of a trend with the share.", "The learned potential slightly favours polar forms. Of the first 135 cells that were searched again from another seed, two ended lower, by 1 and 4 meV per formula unit. "], "a_formula_unit_could_split_into": {"rock-salt CaO": 0.937, "rock-salt BaO": 0.063}, "its energy over the compounds into which it could split, in meV per formula unit": {"r²SCAN+rVV10": 73.2, "PBEsol": 66.2, "LDA": 73.1, "HSE06": 69.3, "methods_agree_on_the_sign": "yes"}, "each_phase_in_r²SCAN+rVV10": {"rock-salt": {"space_group": "Im-3m", "a_b_c_A": [4.833, 4.833, 4.833], "volume_per_formula_unit_A3": 28.23, "mean_bond_A_and_coordination": {"Ca": [2.405, 5.9], "Ba": [2.558, 6.0]}, "framework's_bonds": {"ideal": 96, "lost": 0, "new": 0}, "largest_shift_from_an_ideal_site_A": 0.14, "HSE06_gap_eV": 4.97}, "rock-salt CaO": {"space_group": "Fm-3m", "a_b_c_A": [4.777, 4.777, 4.777], "volume_per_formula_unit_A3": 27.25, "mean_bond_A_and_coordination": {"Ca": [2.388, 6.0]}, "framework's_bonds": {"ideal": 48, "lost": 0, "new": 0}, "largest_shift_from_an_ideal_site_A": 0.0, "HSE06_gap_eV": 5.34}, "rock-salt BaO": {"space_group": "Fm-3m", "a_b_c_A": [5.521, 5.521, 5.521], "volume_per_formula_unit_A3": 42.08, "mean_bond_A_and_coordination": {"Ba": [2.761, 6.0]}, "framework's_bonds": {"ideal": 48, "lost": 0, "new": 0}, "largest_shift_from_an_ideal_site_A": 0.0, "HSE06_gap_eV": 3.31}}, "run_times": ["a search with the learned potential PET-MAD, 3 runs (16 to 32 atoms): 34 to 57 s each on 16 vCPUs (AMD EPYC, Intel Xeon).", "PBEsol relaxation in VASP, 2 runs (32 atoms): 234 to 387 s each on 32 vCPUs (AMD EPYC, Intel Xeon).", "PBEsol forces on displaced atoms in VASP (32 atoms): 954 s on 32 vCPUs (Intel Xeon).", "r²SCAN+rVV10 relaxation in VASP (32 atoms): 1,603 s on 32 vCPUs (AMD EPYC).", "PBEsol permittivity and Born charges by perturbation theory in VASP, 2 runs (32 atoms): 1,047 to 1,417 s each on 32 vCPUs (AMD EPYC, Intel Xeon).", "r²SCAN+rVV10 forces on displaced atoms in VASP, 2 runs (32 atoms): 460 to 1,605 s each on 32 vCPUs (AMD EPYC).", "r²SCAN+rVV10 relaxation under constant forces in VASP (32 atoms): 936 s on 32 vCPUs (Intel Xeon).", "r²SCAN+rVV10 levels on a fine mesh in VASP (32 atoms): 518 s on 32 vCPUs (AMD EPYC).", "PBEsol relaxation under constant forces in VASP (32 atoms): 282 s on 32 vCPUs (AMD EPYC).", "PBEsol levels on a fine mesh in VASP, 2 runs (32 atoms): 250 to 321 s each on 32 vCPUs (AMD EPYC, Intel Xeon).", "LDA relaxation in VASP, 2 runs (32 atoms): 229 to 1,214 s each on 32 vCPUs (AMD EPYC).", "LDA forces on displaced atoms in VASP, 2 runs (32 atoms): 264 to 488 s each on 32 vCPUs (AMD EPYC).", "LDA permittivity and Born charges by perturbation theory in VASP (32 atoms): 1,286 s on 32 vCPUs (AMD EPYC).", "LDA relaxation under constant forces in VASP (32 atoms): 321 s on 32 vCPUs (AMD EPYC).", "LDA levels on a fine mesh in VASP (32 atoms): 249 s on 32 vCPUs (AMD EPYC).", "HSE06 single point in VASP, 3 runs (16 to 32 atoms): 238 to 2,439 s each on 32 vCPUs (AMD EPYC, Intel Xeon).", "dielectric-dependent hybrid single point in VASP (32 atoms): 2,081 s on 32 vCPUs (Intel Xeon).", "PBEsol relaxation in VASP, 4 runs (16 atoms): 96 to 214 s each on 16 vCPUs (AMD EPYC).", "PBEsol forces on displaced atoms in VASP, 2 runs (16 atoms): 248 to 486 s each on 16 vCPUs (AMD EPYC).", "r²SCAN+rVV10 relaxation in VASP, 2 runs (16 atoms): 951 to 1,218 s each on 16 vCPUs (AMD EPYC).", "PBEsol permittivity and Born charges by perturbation theory in VASP, 2 runs (16 atoms): 528 to 1,070 s each on 16 vCPUs (AMD EPYC).", "r²SCAN+rVV10 forces on displaced atoms in VASP, 3 runs (16 atoms): 663 to 1,448 s each on 16 vCPUs (AMD EPYC).", "LDA relaxation in VASP, 2 runs (16 atoms): 184 to 287 s each on 16 vCPUs (AMD EPYC).", "LDA forces on displaced atoms in VASP, 2 runs (16 atoms): 131 to 439 s each on 16 vCPUs (AMD EPYC).", "PBEsol levels on a fine mesh in VASP, 2 runs (16 atoms): 185 to 188 s each on 16 vCPUs (AMD EPYC)."]}